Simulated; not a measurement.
{"step": "N2H4* → 2 NH2*", "covered_by": "CO*, 10 in the cell, or 9.9 a nm²", "face": "Rh(111)", "about": "Part of a network of reactions for the thermal atomic layer deposition of Rh on itself. The slab was cut from the crystal at rev-vdW-DF2's lattice (a = 3.811 Å), and is 6.6 Å thick, with its lowest 50% of atoms held. In rev-vdW-DF2's tests of this slab with Cl, CO and an adatom, a finer k-mesh than the energies' moved an energy of adsorption by up to 0.01 eV (0.6%), a wider cell (where the site was the same) by 0.04 eV (2.1%), and more held layers by 0.06 eV (3.0%), where the percentages are of those energies' mean size. The clean slab has no moment in rev-vdW-DF2, but r²SCAN+rVV10 has a magnetic state that is 3 meV an atom lower, which isn't used.", "method": "Plane-wave PAW DFT in our DFT code. rev-vdW-DF2 made the structures and vibrations, from starts that learned potentials proposed, and r²SCAN+rVV10, optB88-vdW and RPBE are single points on those structures. optB88-vdW is close kin to rev-vdW-DF2, so their agreement shows little. RPBE has no dispersion, so it binds large fragments too weakly, to the slab and to each other. A star marks what is adsorbed. Energies are electronic, with no zero-point energy unless they say so. PET-MAD ran with D3 dispersion. The slab is Rh64, with its lowest 32 atoms held, in a cell of 1.01 nm² by 22.5 Å, with a dipole correction. Its k-mesh is 2×2 shifted for structures and 3×3 shifted for energies, which are extrapolated from a Gaussian smearing of 0.2 eV. Each energy had a search for lower electronic states. rev-vdW-DF2's also tested for a magnet, and the other methods have spin only where it found one. In a bond or a structure the slab's atoms are marked (s) and the layer's (l), and z is from the slab's highest atom under the layer alone. Atoms count as bonded within 1.22 times the sum of their covalent radii plus 0.1 Å, and hollows of different stacking aren't told apart. Wavenumbers are with the slab held still, so by the reduced mass the stretch of a bond to one of its atoms is too low, by up to about half where that atom is much the lighter. The layer is held still too, so the stretch of a heavy atom's bond to one of its light atoms can be several times too low. The layer's copies are spectators, and whatever the equation names is added to them. Every structure has that same count, which stay whole on the slab but are arranged anew, and its energy is taken against the layer alone, as its own search arranged it, which needn't be the lowest way. What is added can squeeze the spectators into the rest of a small cell, which can cost more than on a wide face at this coverage. Only a metal atom that is added, bare or in a complex, may bond to spectators, and not if one of its ligands is their like. Any other bond to one counts as another species, and so as another step. Whether such a layer would form, or last at a process's temperature, isn't tested here. Each reactant and product is at its lowest found, in a cell of its own with the whole layer.", "the_layer_alone_in_rev-vdW-DF2": {"copies_by_their_bonds": {"C to 3 Rh": 6, "C to 2 Rh": 2, "C to 1 Rh": 2}}, "search": "The learned potential PET-MAD began 18 scans and 40 guesses with the bonds half made, tried tops in 64 further arrangements of the spectators, and refined the lowest. DFT tried 1 of its lowest paths, and a lower one may exist. Moves between sites, of the spectators too, are taken to be faster than the step.", "known_errors": ["Against 15 barriers of small molecules on Ru, Rh, Ir and NiAl, derived from measurements (three are those of functionals that match molecular beams, one of them RPBE), the mean absolute error was 0.41 eV (46% of the mean size) in rev-vdW-DF2, 0.50 (55%) in r²SCAN+rVV10, 0.35 (39%) in optB88-vdW and 0.16 (18%) in RPBE. On average rev-vdW-DF2 put the 7 from the gas 0.56 eV (77%) too low, the 5 splittings on the surface 0.29 eV (31%) too low and the 3 recombinations 0.28 eV (22%) too high. In rev-vdW-DF2, 29 differences between them of over 0.2 eV (0.87 on average) were 58% off, and 86% had the right sign. So rev-vdW-DF2 missed our pass mark (0.2 eV and 25%, with differences under 50% off and 85% right in sign). RPBE met it. Trends between faces are barely tested. No measured case had a halogen, a precursor or a large ligand, or was on Mo or a silicide.", "That check is of clean faces. Among spectators only two values were checked, water's binding among O on Ru and CO's barrier to burning among O on Rh (with 0.44 of a layer, against the measured 0.5), and the mean absolute error was 0.18 eV (20% of the mean size) in rev-vdW-DF2, 0.33 (37%) in r²SCAN+rVV10, 0.18 (21%) in optB88-vdW and 0.27 (30%) in RPBE. These are too few for a pass.", "A lower arrangement may exist. A fragment that is no step's reactant has seldom had such a start.", "Of 161 random states and tops on covered faces, a search twice as long from another seed found one lower by over 0.1 eV for 29 (18%), by 1.12 eV at most, and only a higher one for 25. It found one for 1 of the 2 that had none.", "In 14 random cases with no spin in the narrower cells, VASP's r²SCAN+rVV10 gave the saddles' heights over their two ends within 0.008 eV of this program's on average (1.0% of their mean size), and 0.04 eV at worst."], "outcome": "The top is a saddle that was converged on DFT's forces, with a negative curvature along its mode. DFT relaxations from its two sides gave the structures before and after it. Those could stop at 0.05 eV/Å, so either may be a shelf and no true minimum.", "top_above_the_reactants_eV": {"covered": {"rev-vdW-DF2": 1.32, "r²SCAN+rVV10": 1.4, "optB88-vdW": 1.11, "RPBE": 1.2, "range": "0.29 eV, 23% of their mean size (0.29 eV without RPBE)"}, "clean": {"rev-vdW-DF2": 0.39, "r²SCAN+rVV10": 0.49, "optB88-vdW": 0.33, "RPBE": 0.33}}, "top_above_the_free_molecule_eV": {"covered": {"rev-vdW-DF2": -0.77, "r²SCAN+rVV10": -1.01, "optB88-vdW": -0.82, "RPBE": 0.77, "range": "1.78 eV, 211% of their mean size (0.24 eV without RPBE)", "signs": "differ, but only by RPBE's"}, "clean": {"rev-vdW-DF2": -1.17, "r²SCAN+rVV10": -1.28, "optB88-vdW": -1.19, "RPBE": -0.27}}, "top_above_the_products_eV": {"covered": {"rev-vdW-DF2": 1.42, "r²SCAN+rVV10": 1.65, "optB88-vdW": 1.42, "RPBE": 1.4, "range": "0.25 eV, 17% of their mean size (0.23 eV without RPBE)"}, "clean": {"rev-vdW-DF2": 1.69, "r²SCAN+rVV10": 1.92, "optB88-vdW": 1.66, "RPBE": 1.59}}, "reaction_energy_eV": {"covered": {"rev-vdW-DF2": -0.1, "r²SCAN+rVV10": -0.25, "optB88-vdW": -0.31, "RPBE": -0.2, "range": "0.21 eV, 98% of their mean size (0.21 eV without RPBE)", "signs": "agree"}, "clean": {"rev-vdW-DF2": -1.3, "r²SCAN+rVV10": -1.44, "optB88-vdW": -1.33, "RPBE": -1.26}}, "rise_of_the_top_from_the_clean_face_eV": {"rev-vdW-DF2": 0.41, "r²SCAN+rVV10": 0.27, "optB88-vdW": 0.38, "RPBE": 1.03, "range": "0.76 eV, 145% of their mean size (0.14 eV without RPBE)", "signs": "agree"}, "rates": {"about": "By transition-state theory, at kT/h over the highest in free energy of the top and the two sides, with no tunnelling, diffusion or count of equivalent paths. Where two fragments meet, a constant is per site, and is to be multiplied by both coverages. The adsorbate's atoms vibrate harmonically on a rigid slab, with imaginary modes and those under 50 cm⁻¹ raised to that, which understates the entropy of what is loosely bound. They leave out the layer's own vibrations and the entropy of its arrangements.", "°C": [200, 300, 400], "forward": {"rev-vdW-DF2_zero_point_change_to_the_top_eV": -0.18, "rev-vdW-DF2_prefactor_over_the_top_at_300_°C_per_s": "1.7e+13", "log10_rate_constant_per_s": {"rev-vdW-DF2": [1.0, 3.3, 4.9], "r²SCAN+rVV10": [0.1, 2.5, 4.2], "optB88-vdW": [3.2, 5.1, 6.4], "RPBE": [2.3, 4.3, 5.8], "range": [3.1, 2.6, 2.2], "range_without_RPBE": [3.1, 2.6, 2.2]}}, "backward": {"rev-vdW-DF2_zero_point_change_to_the_top_eV": -0.09, "rev-vdW-DF2_prefactor_over_the_top_at_300_°C_per_s": "1.8e+13", "log10_rate_constant_per_s": {"rev-vdW-DF2": [-1.0, 1.5, 3.4], "r²SCAN+rVV10": [-3.5, -0.5, 1.6], "optB88-vdW": [-1.0, 1.5, 3.4], "RPBE": [-0.8, 1.7, 3.5], "range": [2.7, 2.2, 1.9], "range_without_RPBE": [2.5, 2.0, 1.8]}}, "from_the_gas": {"about": "Of an ideal gas that is trapped at every collision, and then either leaves or takes this step, on 15 sites a nm². It assumes a free way to where the path begins, which may be a ready hole in the layer, so the real chance may be orders of magnitude lower.", "collisions_per_site_and_s_at_10_Pa": [14000.0, 13000.0, 12000.0], "log10_chance_per_collision_if_the_way_in_is_free": {"rev-vdW-DF2": [0.0, 0.0, 0.0], "r²SCAN+rVV10": [0.0, 0.0, 0.0], "optB88-vdW": [0.0, 0.0, 0.0], "RPBE": [-12.1, -10.6, -9.6], "range": [12.1, 10.6, 9.6], "range_without_RPBE": [0.0, 0.0, 0.0]}}}, "in_rev-vdW-DF2": {"apart": {"N2H4*": "N to 1 Rh (×2)", "NH2*": "N to 2 Rh"}, "along_the_path": {"before": {"eV_against_the_top_on_the_structures_mesh": -1.05, "parting_N1–N4_Å": 1.46, "bonded": "N to 1 Rh (×2)"}, "top": {"eV_against_the_top_on_the_structures_mesh": 0.0, "parting_N1–N4_Å": 2.44, "bonded": "N to 1 Rh (×2)"}, "after": {"eV_against_the_top_on_the_structures_mesh": -0.78, "parting_N1–N4_Å": 3.27, "bonded": "N to 2 Rh; N to 1 Rh"}}, "at_the_top": {"bonds_to_the_slab_Å": {"N1–Rh(s)": [1.98], "N4–Rh(s)": [1.93]}, "own_bonds_Å": {"N1–H2": 1.02, "N1–H3": 1.03, "N4–H5": 1.03, "N4–H6": 1.03}, "bader_charge_e": -0.09, "bader_charges_e": {"N1": -0.89, "H2": 0.4, "H3": 0.41, "N4": -0.85, "H5": 0.42, "H6": 0.42}, "work_function_eV": {"the_layer_alone": 7.07, "with_it": 6.42}, "wavenumbers_cm-1": "252i 197 240 253 400 438 458 495 521 593 729 788 1481 1493 3321 3329 3442 3459", "to_the_nearest_spectators_Å": ["H3–O(l) 2.14", "H5–O(l) 2.19", "H6–O(l) 2.35"], "structure_Å": "N1 0.00 0.00 1.79; H2 -0.97 -0.06 2.10; H3 0.65 -0.06 2.58; N4 -0.49 2.39 1.88; H5 -1.34 2.36 2.45; H6 0.34 2.62 2.44; Rh(s) 0.72 0.26 -0.04; Rh(s) -0.53 2.56 -0.03; O(l) 2.39 1.19 2.54; O(l) -3.06 0.99 2.42; O(l) 2.11 4.16 2.53"}}, "doubts": ["The barrier to getting through the layer from the gas has no estimate here, and may be what limits this step."], "run_times": ["a search for a fragment's layers with the learned potential PET-MAD (104 atoms): 1,546 s on 16 vCPUs (AMD EPYC).", "anneals by molecular dynamics, and relaxations with a learned potential, and not DFT (84 atoms): 80 s on one shared H100.", "relaxations with a learned potential, and not DFT (84 atoms): 2 s on one shared H100.", "rev-vdW-DF2 relaxation of a slab in our DFT code, 4 runs (84 atoms): 51 to 101 s each on 16 vCPUs (AMD EPYC).", "rev-vdW-DF2 single point on a slab in our DFT code, with a search for lower electronic states, 4 runs (84 to 90 atoms): 41 to 250 s each on 16 vCPUs (AMD EPYC, Intel Xeon).", "a search for a fragment's poses with the learned potential PET-MAD (70 atoms): 148 s on 16 vCPUs (AMD EPYC).", "a search for a step's saddles with the learned potential PET-MAD, 2 runs (70 to 90 atoms): 1,165 to 2,492 s each on 16 vCPUs (AMD EPYC, Intel Xeon).", "a search for a fragment's poses among spectators with the learned potential PET-MAD (90 atoms): 340 s on 16 vCPUs (Intel Xeon).", "rev-vdW-DF2 search for a saddle and its ends in our DFT code, with the learned potential PET-MAD choosing the steps (90 atoms): 334 s on 16 vCPUs (AMD EPYC).", "r²SCAN+rVV10 single point on a slab in our DFT code, with a search for lower electronic states, 2 runs (84 to 90 atoms): 127 to 220 s each on 16 vCPUs (AMD EPYC, Intel Xeon).", "optB88-vdW single point on a slab in our DFT code, with a search for lower electronic states, 2 runs (84 to 90 atoms): 62 to 64 s each on 16 vCPUs (AMD EPYC).", "RPBE single point on a slab in our DFT code, with a search for lower electronic states, 2 runs (84 to 90 atoms): 76 to 101 s each on 16 vCPUs (Intel Xeon).", "rev-vdW-DF2 force constants of an adsorbate by finite differences in our DFT code (90 atoms): 552 s on 16 vCPUs (AMD EPYC)."]}